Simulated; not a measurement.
{"formula": "LiMnF4", "space_group": "I4_1md", "property": "magnetocrystalline anisotropy and orbital moments", "method": {"name": "r²SCAN with spin–orbit coupling, in the projected form, by second variation, without the spins' canting", "program": "dft", "known_error": "Our tests hardly cover such a crystal, and so don't give its error. r²SCAN has no unique form for spins that can tilt. On 60 random magnets with small cells, in the DFT code but with older PAW data and coarser k-meshes, the spin–orbit part in its multicollinear form, which we trust less, differed from the projected form's by a median of 21%, and had the other sign for 6."}, "notes": ["None of the insulators with first-row d³ or high-spin d⁵ ions that we set against measurement had a measured anisotropy over 0.3 meV per magnetic atom. Where the calculated one was larger, PBE and r²SCAN have differed by as much as a factor of two or three.", "The anisotropy is for 0 K, and includes the dipolar energy. We haven't tested the orbital moments against measurements.", "An element's sites are numbered as they come in the structure.", "The remaining notes are on the crystal's structure and ground state.", "In our tests on five chlorides and bromides, the gap in r²SCAN with a U was up to 1.5 eV too narrow. We have tested no fluoride, whose gap may be several eV too narrow.", "r²SCAN+U can choose the wrong magnetic order, or give one to a crystal that really has none."], "caution": "Some of these results are doubtful; see the notes after them.", "values": {"anisotropy_constant_MJ_per_m3": -0.86, "anisotropy_energy_meV_per_magnetic_atom": -0.36, "easy_plane_at_right_angles_to": "c", "direction_is_clear_of_the_known_error": null, "field_that_turns_it_out_of_the_plane_T": 3.1, "spin_magnetisation_T": 0.7, "orbital_moments_μB": {"spins along c": {"Mn": -0.004}, "spins along a": {"Mn": -0.014}}}, "structure": {"cell": {"a": 6.76, "c": 5.84}, "sites": [["Li", "4a", 0, 0, 0], ["Mn", "4a", 0, 0, 0.4859], ["F", "8b", 0, 0.1837, 0.7265], ["F", "8b", 0, 0.1898, 0.2599]], "relaxed_in": "r²SCAN+U (U = 1.7 eV on Mn)", "starting_structure": "a calculated one from the Alexandria database"}, "ground_state": {"method": "r²SCAN+U", "program": "dft", "energy_above_hull_meV_per_atom": 0, "magnetic_order": "ferromagnetic"}, "notes_on_the_results": {"notes": ["These values may be far off, even in sign, since it is an insulator whose Mn has 4 of one spin's d orbitals, and none of the other's, over 80% full.", "Spin–orbit coupling is added to the collinear state by second variation. In r²SCAN the spin moments within atomic spheres are Mn 3.26, F1 0.05 μB. This calculation leaves out the U, so its moments and gap differ from the ground state's. Without spin–orbit coupling, and on a rough k-mesh, the gap is about 1.5 eV.", "The spins come out lying in the plane at right angles to c. Along c they cost 0.358 meV per magnetic atom more, so K = −0.86 MJ/m³.", "In meV per magnetic atom, the energy along a less that along c is made of −0.347 from spin–orbit coupling in second variation and −0.011 from the dipolar fields between the atoms (without a sample's shape). Half the change in each element's spin–orbit energy is Li +0.000, Mn −0.362, F +0.013. That splits what two elements cause together equally between them, and would add up to the first part if second order were exact.", "Orbital moments are means over a site's atoms, projected on orthogonalised (Löwdin) atomic orbitals, in second variation, and positive where parallel to the atom's spin.", "As a magnet it has no easy axis, and so no magnetic hardness.", "The dipolar part is summed over the spin density of the run without spin–orbit coupling. It leaves out each atom's field on itself, taking an atom to be all the points that lie nearest to it. With touching spheres as the atoms, it would be −0.026 meV per magnetic atom, in place of −0.011.", "In its projected form, r²SCAN sees the spin density only along the direction that is being tested, so a tilt of the spins away from that direction has no exchange field. Symmetry lets the spins cant when they lie along some of these directions. The projected form leaves out the energy of that canting, which can exceed the whole anisotropy, and reverse its sign. Second variation in the multicollinear form, which includes canting but can also give an ion a false anisotropy, above all one of spin ½, would make the whole energy along a less that along c −0.358 meV per magnetic atom, in place of −0.358.", "The finest k-mesh has 512 points, with a smearing of 0.05 eV. The directions are compared by their free energies at that smearing. The PAW data and the cutoff, of 627 eV, are the defaults of the DFT code."]}, "run_times": {"this_property": ["r²SCAN single point (12 atoms, 4×4×4 k-mesh, spin-polarised): 21 s on 4 vCPUs (Intel Xeon).", "NumPy and SciPy, dipolar sum over the spin density: 12 s on 4 vCPUs (Intel Xeon).", "r²SCAN single point with force-theorem magnetic anisotropy, continued from the converged state, 2 runs (12 atoms, 4×4×4 k-mesh, 8×8×8 k-mesh for the non-self-consistent bands, spin-polarised): 3.6 to 3.8 min each on 4 vCPUs (Intel Xeon).", "Together these used 32 vCPU-minutes."]}}